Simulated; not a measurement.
{"material": "amorphous In₅₆Si₂₅Sn₁₁Zn₈ oxide", "nominal_atomic_percent": {"In": 21.21, "O": 62.12, "Si": 9.47, "Sn": 4.17, "Zn": 3.03}, "how_its_cells_were_made": "The learned potential PET-MAD-S 1.6 cooled 6 melts of about 102 atoms (starting temperature 3400 to 3800 K) at 75 to 84 K/ps, with its pressure corrected to DFT's, to 45% of their starting temperature, and then to 300 K in a few ps. VASP, in r²SCAN+rVV10 without spin, then relaxed each glass's atoms and volume at 0 K. Springs kept the hot anions from pairing. So fast a quench leaves more disorder than a real glass has, and the composition may really crystallise or unmix.", "cell": "Number 1 of 6. One cell's values scatter about the glass's.", "atoms_in_the_cell": {"In": 22, "O": 64, "Si": 10, "Sn": 4, "Zn": 3}, "structure": {"method": "A learned potential's quench, last relaxed in r²SCAN+rVV10 by our DFT code.", "cubic_cell_side_angstrom": 10.94, "positions_angstrom": {"In": [[7.88, 6.31, 0.37], [9.98, 4.68, 4.89], [3.01, 9.79, 0.25], [4.25, 6.43, 0.43], [3.31, 2.75, 5.67], [9.26, 3.4, 9.64], [4.03, 0.23, 8.39], [7.01, 8.73, 2.26], [6.4, 9.12, 9.99], [5.97, 3.19, 10.05], [0.71, 10.09, 8.87], [7.88, 1.97, 5.04], [4.77, 3.69, 2.81], [9.52, 9.38, 4.33], [0.81, 1.81, 10.81], [10.13, 6.67, 7.74], [5.16, 10.79, 4.95], [1.31, 7.15, 4.75], [3.52, 7.94, 8.01], [8.64, 3.53, 1.82], [1.84, 10.45, 5.77], [4.16, 5.92, 5.66]], "O": [[0.52, 5.53, 3.42], [5.25, 6.97, 7.25], [10.68, 2.17, 8.73], [10.25, 0.01, 0.29], [4.32, 2.14, 9.17], [7.63, 8.48, 4.18], [3.86, 8.22, 1.38], [4.55, 4.77, 9.87], [2.05, 0.32, 9.94], [3.21, 10.22, 4.25], [9.62, 2.96, 3.71], [0.47, 9.04, 5.05], [2.55, 6.94, 6.48], [2.71, 6.82, 9.79], [8.15, 1.44, 1.59], [8.31, 8.28, 0.37], [6.69, 4.41, 8.14], [6.69, 6.56, 2.18], [2.18, 9.83, 2.19], [3.77, 0.81, 6.37], [8.08, 3.89, 5.84], [1.75, 3.69, 10.15], [5.15, 9.39, 3.17], [9.5, 0.58, 4.86], [10.66, 2.63, 5.88], [6.85, 4.16, 3.19], [6.01, 7.01, 10.36], [8.64, 5.93, 3.94], [5.72, 2.68, 1.15], [9.3, 4.68, 8.04], [8.93, 10.01, 2.37], [6.88, 1.27, 6.68], [10.19, 8.77, 8.31], [2.43, 9.66, 7.66], [1.9, 2.31, 1.63], [6.54, 10.18, 0.82], [1.33, 1.35, 4.43], [7.61, 2.12, 9.21], [4.27, 9.28, 9.54], [10.16, 2.97, 0.47], [3.96, 4.26, 7.08], [7.68, 4.3, 10.89], [8.67, 10.92, 8.25], [10.94, 6.08, 6.01], [7.56, 8.46, 8.45], [10.65, 1.0, 2.64], [0.01, 6.33, 9.55], [4.08, 0.44, 1.37], [3.68, 4.97, 1.67], [1.89, 2.72, 7.33], [6.11, 0.04, 8.88], [0.51, 0.42, 7.12], [8.05, 6.4, 6.82], [4.06, 1.88, 3.76], [3.11, 7.58, 3.82], [6.1, 6.28, 4.78], [10.58, 7.84, 2.4], [9.57, 5.49, 1.46], [8.62, 9.06, 6.29], [6.56, 0.91, 3.77], [1.14, 6.2, 0.94], [0.98, 8.62, 10.59], [5.54, 9.34, 6.31], [3.64, 4.39, 4.43]], "Si": [[1.19, 6.98, 10.4], [0.4, 2.04, 7.26], [7.3, 0.89, 8.19], [8.74, 9.36, 7.85], [9.46, 0.45, 1.66], [3.54, 8.9, 2.97], [10.84, 6.28, 2.11], [10.61, 1.63, 4.21], [7.9, 4.79, 7.18], [7.11, 5.77, 3.58]], "Sn": [[6.02, 0.84, 1.8], [3.13, 3.71, 8.77], [2.6, 0.85, 2.78], [6.85, 7.9, 6.01]], "Zn": [[5.72, 5.92, 8.74], [2.08, 4.19, 1.07], [10.13, 8.93, 0.83]]}}, "density": {"method": "The volume that VASP's r²SCAN+rVV10 gave after the learned potential's quench.", "known_error": "It was 4% from the measured density (root mean square) in 45 oxide glasses and dense films.", "g_per_cm3": 5.71}, "thermal_conductivity": {"method": "Calculated by the harmonic theory of Allen and Feldman, in r²SCAN+rVV10 without spin, by our plane-wave PAW DFT code. That relaxed the cell's atoms again at its volume, to 0.003 eV/Å, and found its force constants by perturbation theory, at 500 eV and Γ. They were interpolated to 4×4×4 wavevectors, with the long-ranged forces of the Born charges. A mode's diffusivity sums its couplings to the others by the heat flux, and we gave that sum's delta function a Gaussian's standard deviation of 1.1 meV, which is four spacings of the lower half of the modes. The modes have Bose–Einstein statistics, and the structure is frozen at every temperature. Anharmonicity, the long free paths of sound waves, any electrons' heat and a film's interfaces are left out.", "known_error": "It usually reads low, and it failed its check on films. For about 55 bulk oxide glasses at room temperature, it gave a median 0.8 of the measured value, and 0.65 to 1.1 for eight in ten. About a quarter of those were measured as diffusivities, which we multiplied by our own heat capacities. For 19 oxide and nitride films the median was 0.8 too, but that range was 0.5 to 1.6, and it predicted the changes between one laboratory's films no better than assuming none. In–Zn and In–Ga–Zn oxides read 0.45 to 0.75, and no oxide of Hf or Zr could be checked. Other temperatures are nearly unchecked, and the cold values can be much lower still, as Si₃N₄'s was at 100 K.", "at_300_k_w_per_m_k": 0.67, "along_x_y_and_z_at_300_k_w_per_m_k": [0.6, 0.707, 0.704], "by_temperature_w_per_m_k": {"100 K": 0.4, "150 K": 0.511, "200 K": 0.585, "250 K": 0.635, "300 K": 0.67, "400 K": 0.715, "500 K": 0.74, "600 K": 0.755}}, "dielectric_response": {"method": "Perturbation theory in r²SCAN+rVV10 by our DFT code, on a shifted 2×2×2 mesh, with the ions' part from the harmonic modes at Γ. One soft mode can dominate that part in a cell.", "known_error": "These weren't themselves checked against measurements. In 356 oxide cells both constants were a median 2% above those of a method in VASP, whose static constant erred by about 25% against measured oxides. That one was 1.6 to 1.8 times too high for five of nine films with much La or Zr, and only 0.4 to 0.6 of the four highest measured constants, those of Nb₂O₅, SrTa₂O₆, LaLuO₃ and a bismuth borate.", "electronic_dielectric_constant": 3.77, "static_dielectric_constant": 12.2, "mean_born_charges_e": {"In": 3.26, "O": -1.99, "Si": 3.33, "Sn": 3.92, "Zn": 2.17}}, "run_times": ["r²SCAN+rVV10 relaxation, perturbation theory with a field and Allen–Feldman sums in our DFT code (103 atoms): 523 s on 16 vCPUs (AMD EPYC)."]}